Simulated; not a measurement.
{"formula": "K2InPuCl6", "space_group": "P2_1/c", "property": "relaxed structure and formation energy", "method": {"name": "r²SCAN+rVV10", "program": "dft", "known_error": "On compounds of Pa to Cm in our tests, with or without rVV10, it missed over 50 measured formation enthalpies by 0.07 to 0.08 eV per atom and 147 volumes by 2.2% on average."}, "notes": ["A learned potential took the relaxation's first steps, and DFT finished it. No distortion of lower symmetry was looked for, except any that an order of spins or orbitals brings, so the crystal may be unstable against one.", "The values with spin–orbit coupling rest on a further run, with no atom moved and the spins started along c. All the others leave it out. With Pa to Cm we haven't tested the coupling's effect on the formation energy against measurement, and it can differ much between functionals and between programs.", "The hull is built from a list of measured and predicted phases of these elements, in the same method. Most of those were relaxed by a learned potential and then loosely by DFT, which in a few left the potential's cell as it was.", "In our tests the cohesive energies of Th to Cm missed by up to 1 eV per atom.", "The density takes Pu's mass number as 244.", "A label such as Cl1 counts that element's sites, in the structure's order.", "The formation energy is relative to bcc K, fcc In, distorted δ-Pu (not its usual form, antiferromagnetic in r²SCAN+rVV10, unlike the real metal) and Cl₂ molecules.", "Our list of phases has no other structure of this formula, so none was compared.", "A partly filled 5f shell has several states in r²SCAN, and a calculation can end in one that is up to 0.1 eV per atom above the lowest, with another gap and another ranking of the magnetic orders.", "The moments on plutonium are the spins alone, without the orbital moment, which opposes the spin and is usually as large or larger. The real moments on plutonium, and their order, may be quite different, or they may vanish. With five 5f electrons plutonium's real moment is about 1 μB at most, and with six it is zero, so a larger spin here doesn't mean a larger real moment.", "Plutonium has no stable isotope, so this crystal is radioactive.", "With spin–orbit coupling a gap in r²SCAN+rVV10 is usually too narrow, so it needn't be nearer the real one than the gap without.", "r²SCAN+rVV10 can choose the wrong magnetic order, or give one to a crystal that really has none."], "caution": "Some of these results are doubtful; see the notes after them.", "values": {"formation_energy_eV_per_atom": -2.106, "energy_above_hull_meV_per_atom": 64, "cohesive_energy_eV_per_atom": 3.71, "band_gap_eV": 1.13, "gap_is_direct": true, "least_direct_gap_eV": 1.13, "density_g_per_cm3": 3.49, "volume_Å3_per_atom": 30.9, "magnetic_order": "ferromagnetic", "kind_of_order_is_decided_in_this_method": false, "net_moment_μB_per_formula_unit": 5.0, "formation_energy_with_spin_orbit_eV_per_atom": -2.093, "band_gap_with_spin_orbit_eV": 0.91, "dimensions_of_bonding": 3, "is_polar": false, "nearest_neighbours_Å": {"Pu–Cl": 2.71, "In–Cl": 3.08, "K–Cl": 3.1}, "neighbours": {"K": "7 Cl at 3.10 to 3.45 Å", "In": "6 Cl (2 at 3.08, 2 at 3.12 and 2 at 3.13 Å) [InCl₆ octahedron, angles 78 to 102°]", "Pu": "6 Cl (4 at 2.71 and 2 at 2.75 Å) [PuCl₆ octahedron]", "Cl1": "1 Pu at 2.71 Å, 1 In at 3.08 Å and 3 K (1 at 3.13, 1 at 3.39 and 1 at 3.45 Å)", "Cl2": "1 Pu at 2.75 Å, 1 In at 3.13 Å and 2 K at 3.16 and 3.26 Å", "Cl3": "1 Pu at 2.71 Å, 2 K at 3.10 and 3.11 Å and 1 In at 3.12 Å"}, "lowest_mixture_of_other_formulas": [{"formula": "K2PuCl5", "space_group": "Pnma", "share_of_atoms": 0.8, "formation_energy_eV_per_atom": -2.459, "structure_is_from": "the Materials Project"}, {"formula": "In7Cl9", "space_group": "Pa-3", "share_of_atoms": 0.178, "formation_energy_eV_per_atom": -1.137, "structure_is_from": "the Materials Project"}, {"formula": "In", "share_of_atoms": 0.022}], "energy_above_that_mixture_meV_per_atom": 64}, "structure": {"cell": {"a": 7.347, "b": 8.091, "c": 12.214, "beta": 121.65}, "sites": [["K", "4e", 0.2004, 0.088, 0.7393], ["In", "2a", 0, 0, 0], ["Pu", "2d", 0.5, 0, 0.5], ["Cl", "4e", 0.1431, 0.1685, 0.4454], ["Cl", "4e", 0.2565, 0.7179, 0.4148], ["Cl", "4e", 0.4182, 0.0733, 0.2619]], "relaxed_in": "r²SCAN+rVV10", "before_relaxation": {"source": "a calculated one from the Alexandria database", "space_group": "P2_1/c", "cell": {"a": 7.56, "b": 8.095, "c": 13.213, "beta": 124.07}, "sites": [["K", "4e", 0.2167, 0.0752, 0.7469], ["In", "2a", 0, 0, 0], ["Pu", "2d", 0.5, 0, 0.5], ["Cl", "4e", 0.1483, 0.181, 0.435], ["Cl", "4e", 0.2563, 0.7193, 0.4241], ["Cl", "4e", 0.4075, 0.0634, 0.2718]]}}, "notes_on_the_results": {"notes": ["Through its 6 Cl, In shares corners with 6 Pu. Through its 6 Cl, Pu shares corners with 6 In. That count leaves out K.", "The magnetic order is undecided, since the lowest states are too close to rank with confidence. The spins lie 7.3 Å or more apart and hardly couple, so they would be paramagnetic at all but the lowest temperatures.", "The band gap is direct, at the zone-boundary point k = (0.5, 0.5, −0.5). Both edges of the gap belong to the majority spin. The valence bands are as high at Γ, to within 0.01 eV. r²SCAN puts the filled 5f levels of plutonium too high and the empty ones too low, so the real gap may be much wider than r²SCAN's, as it was by 1.5 to 2 eV in our tests of three dioxides. Here k is in the reciprocal axes of the conventional cell."]}, "run_times": {"relaxation_and_ground_state": ["The learned potential PET-OMat, first guess at the structure, which DFT may not use (20 atoms): 9 s on 4 vCPUs (AMD EPYC).", "r²SCAN+rVV10 single point, 16 runs (spin-polarised): from 35 s (20 atoms, 18 k-points, light settings) to 11 min (40 atoms, 24 k-points, light settings) on 16 vCPUs (Intel Xeon), summing to 38 min.", "r²SCAN+rVV10 relaxation, 7 runs (spin-polarised): from 2.4 min (20 atoms, 60 k-points, 2 steps) to 38 min (40 atoms, 12 k-points, 15 steps) on 16 vCPUs (Intel Xeon), summing to 1.7 h.", "r²SCAN+rVV10 single point with band energies, 3 runs (20 atoms, spin-polarised): from 93 s (12 k-points, bands at 13 k-points) to 4.3 min (72 k-points, bands at 27 k-points) on 16 vCPUs (Intel Xeon), summing to 10 min.", "r²SCAN+rVV10+SOC single point with band energies, 2 runs (20 atoms, 12 k-points): 7.2 min (bands at 13 k-points) and 21 min (with a search for the band edges over many further k-points) on 16 vCPUs (Intel Xeon).", "Together these used 48 vCPU-hours."]}}